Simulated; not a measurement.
{"formula": "CoPdO2", "space_group": "R-3m", "property": "relaxed structure and ground state", "method": {"name": "vdW-DF2", "program": "VASP 6.6.1", "in_general": "The crystal is relaxed with density functional theory in VASP, a plane-wave PAW code, using vdW-DF2, a nonlocal van der Waals functional, with spin. DFT starts from a learned potential's guess (PET-MAD or PET-OMat) where that lies near the starting structure, and from the starting structure too where the guess goes far. A few collinear magnetic orders are tried wherever a moment survives, and the relaxation keeps the starting symmetry unless such an order lowers it. All this is at 0 K, for perfectly ordered crystals, without zero-point energy, spin–orbit coupling or a Hubbard U. VASP gives the energies, forces and stresses, and our own optimiser moves the atoms and the cell, with the stress corrected for the finite cutoff."}, "values": {"volume_Å3_per_atom": 11.39, "density_g_per_cm3": 7.2, "formation_energy_eV_per_atom": -1.131, "band_gap_eV": 0.0, "magnetic_order": "none"}, "structure": {"cell": {"a": 2.94, "c": 18.251}, "sites": [["Co", "3a", 0, 0, 0], ["Pd", "3b", 0, 0, 0.5], ["O", "6c", 0, 0, 0.3868]], "relaxed_in": "vdW-DF2", "starting_structure": "a calculated one from the Materials Project", "before_relaxation": {"space_group": "R-3m", "cell": {"a": 2.863, "c": 17.873}, "sites": [["Co", "3a", 0, 0, 0], ["Pd", "3b", 0, 0, 0.5], ["O", "6c", 0, 0, 0.3875]]}}, "notes_on_the_results": {"notes": ["Relaxed CoPdO₂: space group R-3m, 4 atoms in the primitive cell, 11.39 Å³ per atom, 7.20 g/cm³", "Neighbours: Co has 6 O at 1.96 Å [CoO₆ octahedron, angles 83 to 97°]. Pd has 2 O at 2.07 Å (180° apart) and 6 Pd at 2.94 Å. O has 3 Co at 1.96 Å and 1 Pd at 2.07 Å. The shortest Co–Co distance is 2.94 Å and Co–Pd 3.48 Å.", "Formation energy: −1.131 eV per atom, from ferromagnetic hcp Co (space group P6_3/mmc), fcc Pd (space group Fm-3m, ferromagnetic in vdW-DF2, unlike the real metal) and O₂ molecules.", "Magnetism: no moments. No lower state came from starting with parallel or opposed spins.", "Band gap (vdW-DF2): none, so it is a metal. The density of states at the Fermi level, averaged over about 0.1 eV, is 0.21 per eV per atom."]}, "run_times": {"this_calculation": ["VASP, vdW-DF2 single point, 19 runs (light settings): from 20 s (4 atoms, 392 k-points) to 4.1 min (8 atoms, 196 k-points, spin-polarised) on 16 vCPUs, summing to 25 min.", "The learned potential PET-OMat, finite-difference Hessian to precondition DFT's relaxation, 2 runs (4 atoms): 11 to 12 s each on 4 vCPUs (AMD EPYC).", "VASP, vdW-DF2 relaxation, 2 runs (4 atoms): 3.5 min (400 k-points, 4 steps) and 4.6 min (2,700 k-points, 3 steps) on 16 vCPUs (AMD EPYC).", "VASP, vdW-DF2 single point with band energies (4 atoms, 1,323 k-points, bands at 267 k-points): 87 s on 16 vCPUs (Intel Xeon).", "Together these used 9.3 vCPU-hours."]}}